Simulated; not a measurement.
{"subject": "Segregation of Pd to the coincidence interface of Cu(111) with two sheets of graphene", "series": ["Guests at the coincidence interface of Cu(111) with two sheets of graphene, in which the guest changes", "Pd at the interfaces of Cu (fcc), in which the other material or the faces that meet changes"], "method": "Plane-wave PAW r²SCAN+rVV10, at a cutoff of 450 eV, with no spin–orbit coupling, zero-point energy or entropy. The periodic cell has 136 sites and one guest for every 0.66 nm² of the interface, 8.7 Å from its images. Its size is fixed, and its second interface, whose atoms are held, is 15.5 Å away across the Cu. The learned potential PET-MAD proposed forms at the interface from 23 starts. r²SCAN+rVV10 relaxed 7 of those forms, mostly the likeliest to be lowest. The perfect crystal, in a cell of 108 sites, was searched likewise. The starts had the guest both on sites and in holes, and an atom that it replaces goes to the perfect crystal. A guest beside a vacancy wasn't tried, and a large one may lie lower there. Nor was it tried on the sites of the C or inside that, where it may lie lower. Relaxations ran to 0.015 eV/Å, looser than the program's default, on 6 k-points with a Gaussian smearing of 0.25 eV. Each energy is a single point on 36 k-points, at a smearing of 0.15 eV, with a search for lower electronic states, extrapolated to no smearing. In those the program solves a few k-points and interpolates to the rest, which isn't its default, and the search's trials take a coarser mesh. The other cells' meshes are about as dense. The other methods are such single points on r²SCAN+rVV10's lowest structures, scaled to their own volume of Cu: rev-vdW-DF2 (390 eV, lengths × 1.0138) and RPBE+D4 (390 eV, lengths × 0.998). Neighbours are an element's atoms up to 1.25 times as far as its nearest. A segregation energy is a form's energy less that of the guest's lowest form in the perfect crystal, so a negative one means that the interface binds it. Whether the guest would dissolve or precipitate isn't tested.", "known_errors": "In our tests on 6 cases at interfaces, twice the area moved the lowest segregation energy by 0.04 eV on average (8% of the mean size, and at most 0.11 eV), and the change in the work of separation by 0.07 eV on average (8% of the mean size, and at most 0.18 eV). Harder searches on other potentials found a form over 0.05 eV lower, in the bulk or at the interface, in none of 20 random cases, and on the faces in 4 of 20. None of those tests had a compound wire or SiO2. ", "lab_check": "Too few measurements could be compared to pass or fail our segregation energies at interfaces. Against the only one, a loosely measured enthalpy at Al's interface with Al₂O₃, r²SCAN bound the guest too weakly, by 57% of the measured size.", "clean_interface": {"method": "r²SCAN+rVV10", "surface_cells_of_wire_and_partner": [12, 13], "angle_between_their_shortest_lattice_vectors_deg": 16.1, "wire_strain_percent": 0, "partner_principal_strains_percent": [-1.5, -1.5], "wire_thickness_A": 15.5, "partner_thickness_A": 6.6, "wire_atoms_in_a_full_layer": 12, "wire_atoms_added_at_the_interface": 0, "wires_outer_layers": [{"atoms": 12, "spacing_from_the_partners_first_layer_A": 3.26}], "pairs_across_the_interface": {"Cu-C": {"shortest_A": 3.28}}, "work_of_separation_J_m2": 0.49, "work_of_parting_one_layer_within_the_wire_J_m2": 3.25, "found_by": "learned potentials' searches over translations and the number of the wire's atoms, with the lowest forms relaxed in r²SCAN+rVV10. The orientation and termination were chosen, and the interface was kept sharp."}, "in_the_perfect_crystal": [{"form": "in place of Cu", "r²SCAN+rVV10": {"site_without_the_guest": {"neighbours": "12 Cu at a mean 2.52 Å", "Voronoi_volume_A3": 11.3}, "guest_to_neighbours_A": {"Cu": [2.56, 2.56, 2.56, 2.56, 2.56, 2.56, 2.56, 2.56, 2.56, 2.56, 2.56, 2.56]}, "guest_Voronoi_volume_A3": 11.9, "largest_move_of_the_host_A": 0.04, "guest_Bader_charge_e": -0.41}}], "at_the_interface": [{"form": "in place of Cu, 1.6 Å from the plane", "such_places_per_nm2": 4.56, "r²SCAN+rVV10": {"site_without_the_guest": {"neighbours": "9 Cu at a mean 2.51 Å and 8 C at a mean 3.72 Å", "Voronoi_volume_A3": 14.2}, "guest_to_neighbours_A": {"Cu": [2.56, 2.56, 2.56, 2.56, 2.56, 2.56, 2.6, 2.6, 2.6], "C": [3.14, 3.29, 3.47, 3.57, 3.74, 3.83, 3.89]}, "guest_Voronoi_volume_A3": 14.8, "largest_move_of_the_host_A": 0.07, "guest_Bader_charge_e": -0.37, "segregation_energy_eV": -0.23}}, {"form": "in place of Cu, 1.6 Å from the plane (the roomiest site)", "such_places_per_nm2": 4.56, "r²SCAN+rVV10": {"site_without_the_guest": {"neighbours": "9 Cu at a mean 2.51 Å and 8 C at a mean 3.72 Å", "Voronoi_volume_A3": 14.2}, "guest_to_neighbours_A": {"Cu": [2.56, 2.56, 2.56, 2.56, 2.56, 2.56, 2.6, 2.6, 2.6], "C": [3.15, 3.29, 3.46, 3.61, 3.71, 3.85, 3.85]}, "guest_Voronoi_volume_A3": 14.8, "largest_move_of_the_host_A": 0.05, "guest_Bader_charge_e": -0.37, "segregation_energy_eV": -0.23}}, {"form": "in place of Cu, 1.6 Å from the plane", "such_places_per_nm2": 4.56, "r²SCAN+rVV10": {"site_without_the_guest": {"neighbours": "9 Cu at a mean 2.51 Å and 8 C at a mean 3.69 Å", "Voronoi_volume_A3": 14.2}, "guest_to_neighbours_A": {"Cu": [2.56, 2.56, 2.56, 2.56, 2.56, 2.56, 2.6, 2.6, 2.6], "C": [3.21, 3.26, 3.49, 3.58, 3.75, 3.79, 3.82, 3.83]}, "guest_Voronoi_volume_A3": 14.8, "largest_move_of_the_host_A": 0.09, "guest_Bader_charge_e": -0.37, "segregation_energy_eV": -0.23}}, {"form": "in place of Cu, 1.6 Å from the plane", "such_places_per_nm2": 4.56, "r²SCAN+rVV10": {"site_without_the_guest": {"neighbours": "9 Cu at a mean 2.51 Å and 8 C at a mean 3.70 Å", "Voronoi_volume_A3": 14.2}, "guest_to_neighbours_A": {"Cu": [2.56, 2.56, 2.56, 2.56, 2.56, 2.56, 2.59, 2.59, 2.6], "C": [3.33, 3.37, 3.44, 3.51, 3.57, 3.6, 4.0, 4.07, 4.17]}, "guest_Voronoi_volume_A3": 14.8, "largest_move_of_the_host_A": 0.12, "guest_Bader_charge_e": -0.37, "segregation_energy_eV": -0.22}}, {"form": "in place of Cu, 3.7 Å from the plane", "such_places_per_nm2": 4.56, "r²SCAN+rVV10": {"site_without_the_guest": {"neighbours": "12 Cu at a mean 2.51 Å", "Voronoi_volume_A3": 11.2}, "guest_to_neighbours_A": {"Cu": [2.55, 2.55, 2.55, 2.55, 2.55, 2.56, 2.56, 2.56, 2.56, 2.57, 2.57, 2.57]}, "guest_Voronoi_volume_A3": 11.8, "largest_move_of_the_host_A": 0.08, "guest_Bader_charge_e": -0.39, "segregation_energy_eV": 0.04}}, {"form": "in place of Cu, 3.7 Å from the plane (the tightest site)", "such_places_per_nm2": 4.56, "r²SCAN+rVV10": {"site_without_the_guest": {"neighbours": "12 Cu at a mean 2.51 Å", "Voronoi_volume_A3": 11.2}, "guest_to_neighbours_A": {"Cu": [2.55, 2.55, 2.55, 2.55, 2.55, 2.55, 2.56, 2.56, 2.56, 2.57, 2.57, 2.57]}, "guest_Voronoi_volume_A3": 11.8, "largest_move_of_the_host_A": 0.08, "guest_Bader_charge_e": -0.39, "segregation_energy_eV": 0.04}}, {"form": "in place of Cu, 3.7 Å from the plane", "such_places_per_nm2": 4.56, "r²SCAN+rVV10": {"site_without_the_guest": {"neighbours": "12 Cu at a mean 2.51 Å", "Voronoi_volume_A3": 11.2}, "guest_to_neighbours_A": {"Cu": [2.55, 2.55, 2.55, 2.55, 2.55, 2.55, 2.55, 2.56, 2.56, 2.57, 2.57, 2.57]}, "guest_Voronoi_volume_A3": 11.8, "largest_move_of_the_host_A": 0.09, "guest_Bader_charge_e": -0.39, "segregation_energy_eV": 0.04}}], "lowest_form": {"segregation_energy_eV": {"r²SCAN+rVV10": -0.23, "rev-vdW-DF2": -0.13, "RPBE+D4": -0.38}, "agreement": "The methods agree on the sign. In r²SCAN+rVV10, rev-vdW-DF2 and RPBE+D4 the interface binds the guest. They span 0.25 eV, or 66% of the largest."}, "cohesion": {"method": "The cell is parted between its two materials by 13 Å of vacuum, with a dipole correction, and relaxed. The change in the work of separation is the guest's energy on the faces less that in its lowest form at the interface (Rice and Wang's measure), so a positive one strengthens it and a negative one embrittles it. This is ideal brittle parting, with no plasticity, and it matters only as far as the guest gathers there. r²SCAN+rVV10 relaxed 5 of the potential's forms on the faces. The two materials stay joined at the cell's second interface.", "lab_check": "This sort missed its lab check, of the sign of a guest's effect on adhesion. With the guest in the lowest form that counted on either face, r²SCAN (in some cases r²SCAN+rVV10) had the right sign in 12 of 13 cases where it lowers a measured adhesion, and in 6 of 11 where it raises one (3 of 11 before we found values on oxides' faces unsound, and stopped counting them). With the guest kept on the wire's face those were 9 of 13 and 9 of 11. Most of the measurements are loose, and a bare face can be far more reactive than a real one.", "with_the_guest_on_the_face_of_the_wire": {"form": "in place of Cu, in the outermost plane of the face of Cu", "r²SCAN+rVV10": {"site_without_the_guest": {"neighbours": "9 Cu at a mean 2.51 Å"}, "guest_to_neighbours_A": {"Cu": [2.56, 2.56, 2.56, 2.56, 2.56, 2.56, 2.59, 2.59, 2.59]}, "largest_move_of_the_host_A": 0.09, "guest_Bader_charge_e": -0.39, "change_in_work_function_eV": 0.0, "segregation_energy_eV": -0.17}, "change_in_work_of_separation_eV_per_guest": {"r²SCAN+rVV10": 0.06, "rev-vdW-DF2": 0.04, "RPBE+D4": 0.07}, "at_this_coverage": {"r²SCAN+rVV10": {"J_m2": 0.01, "percent_of_the_clean_work": 3.0}}, "agreement": "In r²SCAN+rVV10 and RPBE+D4 it raises the work of separation of the interface. In rev-vdW-DF2 the value is within 0.05 eV of zero. They span 0.03 eV, or 43% of the largest."}, "with_the_guest_on_the_face_of_the_other_material": {"form": "added, 2.2 Å beyond the outermost plane of the face of C", "r²SCAN+rVV10": {"guest_to_neighbours_A": {"C": [2.17, 2.17]}, "largest_move_of_the_host_A": 0.21, "guest_Bader_charge_e": 0.17, "change_in_work_function_eV": -0.7, "segregation_energy_eV": 3.3}, "change_in_work_of_separation_eV_per_guest": {"r²SCAN+rVV10": 3.53, "rev-vdW-DF2": 3.21, "RPBE+D4": 3.22}, "at_this_coverage": {"r²SCAN+rVV10": {"J_m2": 0.86, "percent_of_the_clean_work": 175.3}}, "agreement": "The methods agree on the sign. In r²SCAN+rVV10, rev-vdW-DF2 and RPBE+D4 it raises the work of this parting, which isn't the easiest. They span 0.32 eV, or 9% of the largest."}}, "structure": {"about": "The lowest form at the interface, relaxed in r²SCAN+rVV10, in Å, from the guest outwards. The interface is normal to z.", "cell": [[7.552, 4.36, 0.0], [-7.552, 4.36, 0.0], [0.0, 0.0, 22.1]], "atoms": "Pd 0.00 0.00 0.00; Cu -2.56 0.00 -0.12; Cu 2.56 0.00 -0.12; Cu -1.28 -2.22 -0.12; Cu -1.28 2.22 -0.12; Cu 1.28 2.21 -0.12; Cu 1.28 -2.22 -0.12; Cu -1.26 0.73 -2.15; Cu 0.00 -1.46 -2.15; Cu 1.26 0.73 -2.15; C -0.36 0.17 3.12; C 0.61 -0.83 3.13; C 0.03 1.51 3.13; C -1.72 -0.16 3.13; Cu -2.51 -1.45 -2.15; Cu 0.00 2.90 -2.16; Cu 2.52 -1.45 -2.16; C 1.96 -0.50 3.14; C 0.22 -2.18 3.14; C 1.38 1.85 3.14; C 2.35 0.84 3.14; C -2.10 -1.51 3.14; C -0.94 2.52 3.13; C -1.14 -2.51 3.13; C -2.68 0.84 3.14; Cu -3.77 -2.18 -0.13; Cu 0.00 4.36 -0.13; Cu 3.78 -2.18 -0.13; Cu -1.25 -3.63 -2.16; Cu -3.77 0.73 -2.17; Cu -2.51 2.91 -2.17; Cu 3.78 0.73 -2.16; Cu 0.00 1.45 -4.21; Cu -1.26 -0.73 -4.21; Cu 1.26 -0.73 -4.21; C -2.30 2.18 3.14; C 2.93 -1.51 3.15; C 1.19 -3.18 3.15; C 1.77 3.19 3.14; C 2.54 -2.85 3.15; C 3.71 1.18 3.14; C -0.55 3.86 3.14; C -3.46 -1.84 3.14; Cu -5.03 0.00 -0.14; Cu 5.04 0.00 -0.13; Cu -2.51 1.45 -4.21; Cu 2.51 1.45 -4.20; Cu 0.00 -2.90 -4.20; C -4.04 0.51 3.15; C 4.29 -1.17 3.15; C -4.43 -0.83 3.15; C 4.67 0.17 3.14; Cu -5.03 -1.45 -2.17; Cu -1.26 3.63 -4.21; Cu -2.52 -2.91 -4.21; Cu -3.77 -0.73 -4.21; Cu 1.26 3.63 -4.21; Cu 3.78 -0.73 -4.21; Cu 0.00 0.00 -6.26; C -0.39 0.11 6.45; C 0.97 0.44 6.45; C -0.77 -1.23 6.44; C -1.36 1.11 6.45; Cu -6.29 0.73 -2.17; Cu -5.03 1.45 -4.21; Cu -1.26 2.18 -6.26; Cu 1.26 2.18 -6.26; Cu -2.52 0.00 -6.26; Cu -1.26 -2.18 -6.26; Cu 2.52 0.00 -6.26; Cu 1.26 -2.18 -6.26; C 1.94 -0.56 6.45; C 6.03 0.51 3.14; C 0.19 -2.24 6.44; C 1.36 1.79 6.45; C 1.55 -1.90 6.45; C -2.13 -1.57 6.43; C -0.97 2.46 6.45; C 0.39 2.79 6.45; C -2.71 0.78 6.45; C -3.10 -0.56 6.44; C 3.29 -0.23 6.44; C 2.71 2.12 6.44; C -0.19 -3.58 6.44; C -6.75 -0.16 3.14; C 3.68 1.11 6.43; Cu 3.78 2.18 -6.26; Cu -3.77 2.18 -6.26; C -3.68 1.78 6.45; C 4.26 -1.23 6.44; C -4.45 -0.90 6.44; Cu -5.03 0.00 -6.26; Cu 5.04 0.00 -6.26; C 5.03 1.45 6.43; C -5.04 1.45 6.45; C -5.42 0.11 6.45; Cu -1.26 0.73 -8.31; Cu 0.00 -1.45 -8.31; Cu 1.26 0.73 -8.31; C 5.61 -0.90 6.44; Cu -2.52 -1.45 -8.31; Cu 0.00 2.91 -8.31; Cu 2.52 -1.46 -8.31; C 6.00 0.44 6.43; Cu -2.51 2.91 -8.31; Cu -1.26 -3.64 -8.31; Cu -3.77 0.73 -8.31; Cu 3.78 0.73 -8.31; C -6.78 -0.23 6.45; Cu 0.00 0.00 9.71; Cu -7.55 0.00 -6.26; Cu -5.03 -1.45 -8.31; Cu 1.26 2.17 9.71; Cu -1.26 2.18 9.71; Cu 1.26 -2.18 9.70; Cu 2.52 -0.01 9.71; Cu -2.52 0.00 9.71; Cu -1.26 -2.18 9.71; Cu -6.29 0.72 -8.31; Cu -1.26 -0.73 -10.36; Cu 0.00 1.45 -10.36; Cu 1.26 -0.73 -10.36; Cu -3.78 2.18 9.70; Cu 0.00 4.36 9.71; Cu 3.77 2.17 9.71; Cu 2.51 1.45 -10.36; Cu -2.52 1.45 -10.36; Cu 0.00 -2.91 -10.36; Cu -5.04 0.00 9.70; Cu 5.04 0.00 9.71; Cu -1.26 3.63 -10.36; Cu 1.26 3.63 -10.36; Cu 3.77 -0.73 -10.36; Cu -3.78 -0.73 -10.36; Cu 5.03 1.45 -10.36; Cu -5.04 1.45 -10.36"}, "run_times": ["r²SCAN+rVV10 stresses of the perfect crystal, for its lattice, in the DFT code (1 atoms): 5 s on 16 vCPUs (AMD EPYC).", "relaxations with the learned potential PET-MAD, which propose the guest's sites, 3 runs (108 to 136 atoms): 125 to 265 s each on 16 vCPUs (AMD EPYC).", "r²SCAN+rVV10 relaxation, 20 runs (108 to 137 atoms): 95 to 2,992 s each on 8 vCPUs (AMD EPYC, AMD EPYC 9755, Intel Xeon).", "r²SCAN+rVV10 single point, with a search for lower electronic states, in the DFT code, 8 runs (108 to 136 atoms): 357 to 1,307 s each on 16 vCPUs (AMD EPYC, Intel Xeon).", "rev-vdW-DF2 stresses of the perfect crystal, for its lattice, in the DFT code (1 atoms): 6 s on 16 vCPUs (AMD EPYC).", "rev-vdW-DF2 single point, with a search for lower electronic states, in the DFT code, 2 runs (108 atoms): 392 to 627 s each on 8 vCPUs (AMD EPYC, AMD EPYC 9755).", "RPBE+D4 stresses of the perfect crystal, for its lattice, in the DFT code (1 atoms): 6 s on 16 vCPUs (AMD EPYC).", "RPBE+D4 single point, with a search for lower electronic states, in the DFT code, 2 runs (108 atoms): 452 to 582 s each on 8 vCPUs (AMD EPYC).", "r²SCAN+rVV10 single point, with a search for lower electronic states, in the DFT code, 5 runs (136 to 137 atoms): 34 to 56 s each on one H100.", "rev-vdW-DF2 single point, with a search for lower electronic states, in the DFT code, 3 runs (136 to 137 atoms): 24 to 30 s each on one H100.", "rev-vdW-DF2 single point, with a search for lower electronic states, in the DFT code (136 atoms): 227 s on 16 vCPUs (AMD EPYC).", "RPBE+D4 single point, with a search for lower electronic states, in the DFT code, 3 runs (136 to 137 atoms): 21 to 29 s each on one H100.", "RPBE+D4 single point, with a search for lower electronic states, in the DFT code (136 atoms): 257 s on 16 vCPUs (AMD EPYC).", "rev-vdW-DF2 single point, with a search for lower electronic states, in the DFT code (136 atoms): 24 s on one H200.", "RPBE+D4 single point, with a search for lower electronic states, in the DFT code (136 atoms): 29 s on one H200."]}